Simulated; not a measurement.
{"formula": "Mn2CuGa4", "space_group": "I4/mmm", "property": "optical response and colour of a metal", "method": {"name": "r²SCAN", "program": "dft", "known_error": "In our tests on 21 metals, its reflectance near 633 nm missed the measured one by 4 percentage points in the median, but by 19 to 28 in copper, TiN and AuAl₂, and in an earlier test by 38 in VN."}, "notes": ["The spectrum is that of independent particles, without local fields or spin–orbit coupling. The free electrons' damping isn't calculated, but taken as 0.1 eV. The transitions between bands are smeared by 0.1 eV, and their lifetimes, which would smooth peaks and dips, are left out.", "A reflectance is a flat surface's at normal incidence, and the colour is that of its mirror reflection in daylight. They and ε are means over polarisations. The film is free-standing and has that mean ε, and the sunlight is AM1.5G. The sphere is far smaller than the wavelength, and a value for a range is a mean over photon energy.", "These are the figures of the magnetic order that is given, and can change much with that order. The plasma energy and colour can be far off if the moments are false.", "The lowest plasmon is taken as the first energy at which ε₁ rises through zero with an ε₂ under 2, or under 5 if that zero is sharp. The strongest peak of energy loss can lie far higher. Over 8 eV ε₁ often grazes zero, so the plasmon can be many eV wide, and another zero could have counted. Its energy hasn't been tested against measurement.", "The remaining notes are on the crystal's structure and ground state.", "r²SCAN can give a metal moments that are too large, or that the real one lacks, and can choose the wrong order."], "caution": "The crystal's structure or ground state is in some doubt; see the notes after the results.", "values": {"unscreened_plasma_energy_of_free_electrons_eV": 5.65, "least_unscreened_plasma_energy_over_polarisations_eV": 5.58, "polarisation_of_plasmon_and_onset": "none, as they are those of the mean ε", "lowest_plasmon_eV": 14.93, "interband_onset_eV": null, "reflectance_percent": {"450 nm": 49, "550 nm": 51, "633 nm": 52, "650 nm": 52}, "permittivity_at_633_nm": {"ε1": -1.1, "ε2": 16}, "interband_ε2": {"0.5 eV": 59, "0.75 eV": 37, "1 eV": 27, "1.25 eV": 18, "1.5 eV": 15, "2 eV": 16, "3 eV": 12, "5 eV": 13}, "plasmonic_quality_−ε1/ε2_at_633_nm": 0.07, "colour_CIELAB": {"L*": 77, "a*": 0, "b*": 2, "C*": 2}, "sunlight_absorbed_by_an_opaque_piece_percent": 38, "daylight_through_a_10_nm_film_percent": 28, "width_of_hyperbolic_range_eV": 0.0, "absorption_of_a_small_sphere_in_water_um2_per_um3": {"400 to 700 nm": 18, "700 to 1350 nm": 6.5}, "mean_interband_ε2_from_800_to_2500_nm": 29}, "structure": {"cell": {"a": 6.068, "c": 5.704}, "sites": [["Mn", "4c", 0, 0.5, 0], ["Cu", "2a", 0, 0, 0], ["Ga", "8f", 0.25, 0.25, 0.25]], "relaxed_in": "r²SCAN", "starting_structure": "a calculated one from the Alexandria database"}, "ground_state": {"method": "r²SCAN", "program": "dft", "energy_above_hull_meV_per_atom": 79, "magnetic_order": "ferromagnetic", "kind_of_order_is_decided_in_this_method": false}, "notes_on_the_results": {"notes": ["The free electrons' plasma energy is 5.65 eV (5.6 across c and 5.8 along c). The mean ε₁ first rises through zero at 3.21 eV, but with an ε₂ of 12 that is too damped to count as a plasmon. The lowest zero that is sharp, or has little loss, is the plasmon at 14.93 eV.", "Up to 8 eV, the mean ε₂ of the transitions between bands has a local peak of 15 at 4.7 eV. It is already over 1 at 0.3 eV, the lowest energy that is looked at, so no onset is given. A clear window, in which it stays under 1 just above the plasmon, is looked for only where the plasmon lies under 5 eV.", "At 633 nm, by axis, ε is −2.6 + 16i across c and 1.9 + 16i along c. Depending on the polarisation, it reflects 53% across c and 48% along c, a contrast of 5 points.", "The absorption of a small sphere of it in water has no strong, clear peak between 0.5 and 5 eV, but rises to 41 μm² per μm³ by 5 eV. The sphere's plasmon needs ε₁ near −3.5 and a small ε₂.", "From 1.79 eV to 2.41 eV, ε₁ is negative for one polarisation and positive for another, and that is the widest of several such stretches. But to count as hyperbolic it has to be larger in size than ε₂ in both, and no such range is 0.05 eV wide. Within that stretch it comes nearest at 2.12 eV, where ε is −2.8 + 15i across c and 2.3 + 17i along c.", "The remaining notes are on the crystal's structure and ground state.", "The magnetic order is undecided, since the lowest states are too close to rank with confidence."]}, "run_times": {"this_property": ["r²SCAN single point with independent-particle optics (7 atoms, 768 k-points, 384-point k-mesh for the optics, 98 bands, k·p interpolation between the k-points, spin-polarised): 83 s on 4 vCPUs (AMD EPYC)."]}}